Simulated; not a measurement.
{"formula": "LaCr2Al20", "space_group": "Fd-3m", "property": "vacancy", "of": {"defect": "Cr vacancy", "charge": 0}, "method": {"name": "r²SCAN supercell, relaxed in a fixed cell", "program": "dft", "known_error": "In 25 pure metals the vacancy's energy was 0.3 eV from the measured one on average and up to 1.1 eV off; no alloy or metallic compound was checked, and of magnetic compounds only two oxides, whose O vacancies were 0.3 and 0.9 eV too high."}, "notes": ["It is in a ferromagnetic supercell of 92 atoms that repeats every 10.2 Å.", "In the compound the chemical potential of Cr is at most its element's, and wherever it is lower, the vacancy costs less by as much.", "The remaining notes are on the crystal's structure and ground state.", "r²SCAN puts the magnetic metals Cr, Fe and Co too low in energy beside many of their compounds, so one that has been made can seem unstable, most of all where that element is among its competing phases.", "r²SCAN can give a metal moments that are too large, or that the real one lacks, and can choose the wrong order."], "structure": {"origin_choice": 2, "cell": {"a": 14.443}, "sites": [["La", "8a", 0.125, 0.125, 0.125], ["Cr", "16d", 0.5, 0.5, 0.5], ["Al", "16c", 0, 0, 0], ["Al", "48f", 0.4894, 0.125, 0.125], ["Al", "96g", 0.0579, 0.0579, 0.3277]], "relaxed_in": "r²SCAN", "starting_structure": "a measured one from the Crystallography Open Database"}, "values": {"formation_energy_with_its_atom_put_in_its_element_eV": 1.3, "the_same_with_no_atom_moved_eV": 1.45, "element_as": "antiferromagnetic bcc Cr (space group Im-3m)", "change_of_net_moment_muB": -3.1}, "ground_state": {"method": "r²SCAN", "program": "dft", "energy_above_hull_meV_per_atom": 4, "magnetic_order": "ferromagnetic"}, "notes_on_the_results": {"notes": ["Relaxing moves the nearest atoms: 12 Al by 0.04 Å inwards on average.", "A learned potential (PET-OMat) gave DFT its first guess, and found no other low minimum by pushing the atoms around this vacancy."]}, "run_times": {"this_property": ["The learned potential PET-OMat, relaxations of a supercell with a vacancy (91 atoms, 1 defect position): 33 s on 16 vCPUs (AMD EPYC).", "r²SCAN relaxation in a fixed cell, 2 runs (18 k-points, spin-polarised, 4 steps): 73 s (92 atoms) and 2.1 min (91 atoms) on 16 vCPUs (Intel Xeon).", "r²SCAN single point, 4 runs (spin-polarised): from 28 s (46 atoms, 36 k-points) to 5.3 min (91 atoms, 96 k-points) on 16 vCPUs, summing to 7.5 min.", "Together these used 3.0 vCPU-hours.", "Its runs, timed or not, include those on the perfect crystal, but not any shared ones behind its element's energy."]}}